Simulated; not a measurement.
{"series": "Ions by the loss of H from CH2Fₙ, in the gas", "what_changes": "the number of F ligands, n", "about": "These values are gathered from the members' own records, and the series may have further members that aren't given here. A pair of members is compared in the methods that have both. The methods disagree on it if two put it in opposite orders, each by more than any stated margin, and it's otherwise too close to tell if one is within that margin. Signs are counted likewise. A percentage is null where the mean size is within the margin. Agreement between methods doesn't show that they're right.", "quantities": [{"quantity": "the threshold at 0 K of dissociative attachment, with the electron on what is lost, in eV", "methods_and_checks": ["A threshold is the least energy that an electron has to bring for the parts at rest, with no barrier or resonance calculated, and a negative one means that the step gives out energy. Single points in PySCF, in a triple-zeta basis with diffuse functions (quadruple zeta for CCSD(T)), on ωB97X-D3(BJ) structures, with a shared spin–orbit shift and, unless the value is vertical, zero-point energy. A member may never have been made. Each ion has the lowest form that any start reached. Other isomers weren't searched for, and may lie lower. Thresholds of attachment aren't checked against measurements."], "members": [{"member": "e⁻ + CH2 → CH + H⁻", "ωB97M-V": 3.53, "PBE0-D3(BJ)": 3.92, "r²SCAN-D4": 4.01, "B2GP-PLYP-D3(BJ)": 3.81, "CCSD(T)": 3.56}, {"member": "e⁻ + CH2F → CHF + H⁻", "ωB97M-V": 3.22, "PBE0-D3(BJ)": 3.66, "r²SCAN-D4": 3.57, "B2GP-PLYP-D3(BJ)": 3.6, "CCSD(T)": 3.27}, {"member": "e⁻ + CH2F2 → CHF2 + H⁻", "ωB97M-V": 3.53, "PBE0-D3(BJ)": 3.53, "r²SCAN-D4": 3.38, "B2GP-PLYP-D3(BJ)": 3.7, "CCSD(T)": 3.6}], "agreement": {"margin": 0.05, "all methods": {"on_each_member's_sign": {"agree": 3, "disagree": 0}, "on_each_pair's_order": {"agree": 1, "disagree": 1, "too_close_to_tell": 1}}, "PBE0-D3(BJ) against ωB97M-V": {"on_each_member's_sign": {"agree": 3, "disagree": 0}, "on_each_pair's_order": {"agree": 1, "disagree": 1, "too_close_to_tell": 1}, "mean_difference": 0.277, "mean_absolute_difference_as_percent_of_the_mean_size": 8.1, "mean_absolute_difference_in_changes_between_members_as_percent_of_their_mean_size": 141.9}, "r²SCAN-D4 against ωB97M-V": {"on_each_member's_sign": {"agree": 3, "disagree": 0}, "on_each_pair's_order": {"agree": 1, "disagree": 1, "too_close_to_tell": 1}, "mean_difference": 0.227, "mean_absolute_difference_as_percent_of_the_mean_size": 9.5, "mean_absolute_difference_in_changes_between_members_as_percent_of_their_mean_size": 203.2}, "B2GP-PLYP-D3(BJ) against ωB97M-V": {"on_each_member's_sign": {"agree": 3, "disagree": 0}, "on_each_pair's_order": {"agree": 2, "disagree": 0, "too_close_to_tell": 1}, "mean_difference": 0.277, "mean_absolute_difference_as_percent_of_the_mean_size": 8.1, "mean_absolute_difference_in_changes_between_members_as_percent_of_their_mean_size": 67.7}, "CCSD(T) against ωB97M-V": {"on_each_member's_sign": {"agree": 3, "disagree": 0}, "on_each_pair's_order": {"agree": 2, "disagree": 0, "too_close_to_tell": 1}, "mean_difference": 0.05, "mean_absolute_difference_as_percent_of_the_mean_size": 1.5, "mean_absolute_difference_in_changes_between_members_as_percent_of_their_mean_size": 12.9}}}, {"quantity": "the threshold at 0 K of dissociative ionisation, in eV", "methods_and_checks": ["A threshold is the least energy that an electron has to bring for the parts at rest, with no barrier or resonance calculated, and a negative one means that the step gives out energy. Single points in PySCF, in a triple-zeta basis with diffuse functions (quadruple zeta for CCSD(T)), on ωB97X-D3(BJ) structures, with a shared spin–orbit shift and, unless the value is vertical, zero-point energy. A member may never have been made. Each ion has the lowest form that any start reached. Other isomers weren't searched for, and may lie lower. The check that follows covers only the members that are marked as within it. On 16 measured thresholds of dissociative ionisation (of halomethanes, three hydrides and three carbonyls), ωB97M-V is off by a mean of 0.25 eV (2.1%), which passes the limit of 3% that was set beforehand, as do its trends."], "members": [{"member": "e⁻ + CH2 → CH⁺ + H + 2 e⁻", "ωB97M-V": 14.96, "PBE0-D3(BJ)": 15.49, "r²SCAN-D4": 15.64, "B2GP-PLYP-D3(BJ)": 15.1, "CCSD(T)": 14.87}, {"member": "e⁻ + CH2F2 → CHF2⁺ + H + 2 e⁻", "note": "It's within the check.", "ωB97M-V": 12.89, "PBE0-D3(BJ)": 12.9, "r²SCAN-D4": 12.88, "B2GP-PLYP-D3(BJ)": 12.92, "CCSD(T)": 12.99}], "agreement": {"margin": 0.05, "all methods": {"on_each_member's_sign": {"agree": 2, "disagree": 0}, "on_each_pair's_order": {"agree": 1, "disagree": 0}}, "PBE0-D3(BJ) against ωB97M-V": {"on_each_member's_sign": {"agree": 2, "disagree": 0}, "on_each_pair's_order": {"agree": 1, "disagree": 0}, "mean_difference": 0.27, "mean_absolute_difference_as_percent_of_the_mean_size": 1.9, "mean_absolute_difference_in_changes_between_members_as_percent_of_their_mean_size": 25.1}, "r²SCAN-D4 against ωB97M-V": {"on_each_member's_sign": {"agree": 2, "disagree": 0}, "on_each_pair's_order": {"agree": 1, "disagree": 0}, "mean_difference": 0.335, "mean_absolute_difference_as_percent_of_the_mean_size": 2.5, "mean_absolute_difference_in_changes_between_members_as_percent_of_their_mean_size": 33.3}, "B2GP-PLYP-D3(BJ) against ωB97M-V": {"on_each_member's_sign": {"agree": 2, "disagree": 0}, "on_each_pair's_order": {"agree": 1, "disagree": 0}, "mean_difference": 0.085, "mean_absolute_difference_as_percent_of_the_mean_size": 0.6, "mean_absolute_difference_in_changes_between_members_as_percent_of_their_mean_size": 5.3}, "CCSD(T) against ωB97M-V": {"on_each_member's_sign": {"agree": 2, "disagree": 0}, "on_each_pair's_order": {"agree": 1, "disagree": 0}, "mean_difference": 0.005, "mean_absolute_difference_as_percent_of_the_mean_size": 0.7, "mean_absolute_difference_in_changes_between_members_as_percent_of_their_mean_size": 9.2}}}, {"quantity": "the threshold at 0 K of dissociative attachment, with the electron on what remains, in eV", "methods_and_checks": ["A threshold is the least energy that an electron has to bring for the parts at rest, with no barrier or resonance calculated, and a negative one means that the step gives out energy. Single points in PySCF, in a triple-zeta basis with diffuse functions (quadruple zeta for CCSD(T)), on ωB97X-D3(BJ) structures, with a shared spin–orbit shift and, unless the value is vertical, zero-point energy. A member may never have been made. Each ion has the lowest form that any start reached. Other isomers weren't searched for, and may lie lower. Thresholds of attachment aren't checked against measurements."], "members": [{"member": "e⁻ + CH2 → CH⁻ + H", "ωB97M-V": 3.06, "PBE0-D3(BJ)": 3.11, "r²SCAN-D4": 3.16, "B2GP-PLYP-D3(BJ)": 3.13, "CCSD(T)": 3.09}, {"member": "e⁻ + CH2F2 → CHF2⁻ + H", "ωB97M-V": 3.54, "PBE0-D3(BJ)": 3.64, "r²SCAN-D4": 3.59, "B2GP-PLYP-D3(BJ)": 3.61, "CCSD(T)": 3.61}], "agreement": {"margin": 0.05, "all methods": {"on_each_member's_sign": {"agree": 2, "disagree": 0}, "on_each_pair's_order": {"agree": 1, "disagree": 0}}, "PBE0-D3(BJ) against ωB97M-V": {"on_each_member's_sign": {"agree": 2, "disagree": 0}, "on_each_pair's_order": {"agree": 1, "disagree": 0}, "mean_difference": 0.075, "mean_absolute_difference_as_percent_of_the_mean_size": 2.3, "mean_absolute_difference_in_changes_between_members_as_percent_of_their_mean_size": 10.4}, "r²SCAN-D4 against ωB97M-V": {"on_each_member's_sign": {"agree": 2, "disagree": 0}, "on_each_pair's_order": {"agree": 1, "disagree": 0}, "mean_difference": 0.075, "mean_absolute_difference_as_percent_of_the_mean_size": 2.3, "mean_absolute_difference_in_changes_between_members_as_percent_of_their_mean_size": 10.4}, "B2GP-PLYP-D3(BJ) against ωB97M-V": {"on_each_member's_sign": {"agree": 2, "disagree": 0}, "on_each_pair's_order": {"agree": 1, "disagree": 0}, "mean_difference": 0.07, "mean_absolute_difference_as_percent_of_the_mean_size": 2.1, "mean_absolute_difference_in_changes_between_members_as_percent_of_their_mean_size": 0.0}, "CCSD(T) against ωB97M-V": {"on_each_member's_sign": {"agree": 2, "disagree": 0}, "on_each_pair's_order": {"agree": 1, "disagree": 0}, "mean_difference": 0.05, "mean_absolute_difference_as_percent_of_the_mean_size": 1.5, "mean_absolute_difference_in_changes_between_members_as_percent_of_their_mean_size": 8.3}}}]}